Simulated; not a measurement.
{"formula": "Ti8NbBi2", "space_group": "C2/m", "property": "Bader charges", "method": {"name": "r²SCAN, with Bader's analysis of the density", "program": "our DFT code", "known_error": "In our tests on over 100 crystals, our DFT code's and VASP's mean charges of an element differed by 0.01 e in the median, and by about 0.3 e at most, in perchlorates, where our DFT code's match a calculation with all the electrons."}, "notes": ["Sites are numbered by element in the order of the structure's list, and are given only where an element's atoms differ by 0.05 e or more.", "A Bader charge is not an oxidation state: in a salt it's usually smaller, and in an alloy it also counts how the atoms share the space.", "Our own script averages the atoms' charges, and gives any maximum of the density on a bond between two like atoms of a non-metal or metalloid to those atoms.", "Electrons between the atoms, as in an electride, count as an atom's unless the density has a maximum there.", "The values leave out spin–orbit coupling.", "The remaining notes are on the crystal's structure and ground state.", "r²SCAN can give a metal moments that are too large, or that the real one lacks, and can choose the wrong order."], "caution": "The crystal's structure or ground state is in some doubt; see the notes after the results.", "values": {"mean_charges_e": {"Ti": 0.44, "Nb": -0.72, "Bi": -1.39}, "charges_of_unlike_sites_e": {"Ti1": 0.37, "Ti2": 0.52, "Ti3": 0.48, "Ti4": 0.39}, "mean_basin_volumes_Å3": {"Ti": 15.3, "Nb": 22.9, "Bi": 30.1}}, "structure": {"cell": {"a": 13.765, "b": 4.779, "c": 7.429, "beta": 122.64}, "sites": [["Ti", "4i", 0.0834, 0, 0.4396], ["Ti", "4i", 0.1755, 0, 0.8866], ["Ti", "4i", 0.3731, 0, 0.8374], ["Ti", "4i", 0.4616, 0, 0.2633], ["Nb", "2a", 0, 0, 0], ["Bi", "4i", 0.2773, 0, 0.3431]], "relaxed_in": "r²SCAN", "starting_structure": "a calculated one from the Alexandria database"}, "ground_state": {"method": "r²SCAN", "program": "our DFT code", "energy_above_hull_meV_per_atom": 0, "magnetic_order": "antiferromagnetic"}, "notes_on_the_results": {"notes": ["The remaining notes are on the crystal's structure and ground state.", "The crystal's relaxation moved far from the starting structure."]}, "run_times": {"this_property": ["Our DFT code, r²SCAN single point with Bader charges (22 atoms, 210 k-points, spin-polarised): 87 s on 16 vCPUs (AMD EPYC)."]}}